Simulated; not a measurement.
{"formula": "Pt4Ag", "space_group": "R-3m", "property": "electric field gradients and quadrupole couplings", "method": {"name": "r²SCAN", "program": "dft", "known_error": "These runs use's own PAW data, which differ from the ground state's."}, "notes": ["The gradients are for atoms at rest. Vzz is the tensor's principal value of largest size. A site's number counts its element's sites in the structure's order.", "Spin–orbit coupling is left out, which can move the gradients at and beside Pt. In our tests it moved some heavy elements' by next to nothing, and Bi's in Bi₂Se₃ by over half."], "caution": "Some of these results are doubtful; see the notes after them.", "structure": {"cell": {"a": 2.771, "c": 35.138}, "sites": [["Pt", "6c", 0, 0, 0.1995], ["Pt", "6c", 0, 0, 0.4012], ["Ag", "3a", 0, 0, 0]], "relaxed_in": "r²SCAN", "starting_structure": "a calculated one from the Materials Project"}, "values": {"sites": {"Pt1": {"Vzz_1e21_V_per_m2": -3.21, "asymmetry": 0.0, "Vzz_axis": "along c"}, "Pt2": {"Vzz_1e21_V_per_m2": -6.76, "asymmetry": 0.0, "Vzz_axis": "along c"}, "Ag": {"Vzz_1e21_V_per_m2": -4.35, "asymmetry": 0.0}}}, "ground_state": {"method": "r²SCAN", "program": "dft", "energy_above_hull_meV_per_atom": 24, "magnetic_order": "none"}, "notes_on_the_results": {"notes": ["At Pt1, a coarser mesh of k-points changes the gradient by 12%.", "By Löwdin's projections in the DFT code, Pt1's d orbitals hold 8.95 electrons, and dxy + dx²−y² − (dxz + dyz)/2 − dz² is −0.07, with z along the axis of Vzz; Pt2's d orbitals hold 9.02 electrons, and dxy + dx²−y² − (dxz + dyz)/2 − dz² is −0.22, with z along the axis of Vzz. These counts move charge from anions to cations, so they compare only between sites with like neighbours, and to about 0.03 electron. A positive imbalance makes Vzz more positive, but uneven p orbitals, which aren't counted, often outweigh it.", "The gradient at Pt1 and Pt2 is what is left of large parts that cancel.", "At Ag, a coarser mesh of k-points may change the gradient by up to a quarter, or by 0.04 × 10²¹ V/m² where it is small.", "We haven't compared a gradient at Pt1 and Pt2 with measurement, so the known error doesn't cover it."]}, "run_times": {"this_property": ["r²SCAN single point with electric field gradients (5 atoms, 5,400 k-points): 48 s on 4 vCPUs (Intel Xeon).", "r²SCAN single point with electric field gradients on a coarser k-mesh as a check (5 atoms, 2,704 k-points): 68 s on 4 vCPUs (Intel Xeon).", "r²SCAN single point (5 atoms, 1,323 k-points): 15 s on 4 vCPUs (AMD EPYC).", "Together these used 8.7 vCPU-minutes."]}}